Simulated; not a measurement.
{"formula": "Li6V2OF11", "space_group": "P1", "property": "effective masses", "method": {"name": "r²SCAN+U without spin–orbit coupling or phonons, as the bare bands' conductivity masses, averaged over each edge's carriers at 300 K", "program": "The DFT code and BoltzTraP2 26.3.1"}, "notes": ["A carrier's mass is the harmonic mean over directions.", "The distance to the next band is the least at one k-point, among the states within 0.1 eV of the edge.", "A density-of-states mass is that of one band with both spins which would hold as many carriers.", "The moments are held in their order, which a real crystal may have lost at 300 K. Another order, even of nearly the same energy, can halve or double a heavy mass.", "Values are capped at 50 mₑ. A heavier mass is only rough, and the interpolation's noise can make it far too light.", "These masses can depend strongly on the U, and with the same U two codes differed by a quarter in one of our tests. Real carriers in such a crystal may hop as small polarons, which are left out.", "Coordinates of k are in the reciprocal axes of the conventional cell.", "The remaining notes are on the crystal's structure and ground state.", "In our tests on five chlorides and bromides, the gap in r²SCAN with a U was up to 1.5 eV too narrow. We have tested no fluoride, whose gap may be several eV too narrow.", "r²SCAN+U can choose the wrong magnetic order, or give one to a crystal that really has none."], "caution": "Some of these results are doubtful; see the notes after them.", "structure": {"cell": {"a": 4.989, "b": 5.367, "c": 8.615, "alpha": 74.13, "beta": 89.45, "gamma": 62.81}, "sites": [["Li", "1a", 0, 0, 0], ["Li", "1a", 0.0826, 0.8461, 0.3588], ["Li", "1a", 0.3006, 0.4491, 0.7686], ["Li", "1a", 0.6055, 0.8412, 0.8812], ["Li", "1a", 0.766, 0.4642, 0.2809], ["Li", "1a", 0.8575, 0.3017, 0.6416], ["V", "1a", 0.315, 0.3626, 0.1315], ["V", "1a", 0.5492, 0.9249, 0.5254], ["O", "1a", 0.2848, 0.1593, 0.3116], ["F", "1a", 0.2737, 0.1651, 0.987], ["F", "1a", 0.2869, 0.1347, 0.6566], ["F", "1a", 0.3389, 0.6389, 0.9321], ["F", "1a", 0.3397, 0.6455, 0.2242], ["F", "1a", 0.3708, 0.668, 0.5599], ["F", "1a", 0.7261, 0.1471, 0.8196], ["F", "1a", 0.7554, 0.1632, 0.1605], ["F", "1a", 0.776, 0.14, 0.4771], ["F", "1a", 0.8336, 0.6581, 0.4179], ["F", "1a", 0.8381, 0.6463, 0.7231], ["F", "1a", 0.8869, 0.6337, 0.0802]], "relaxed_in": "r²SCAN+U (U = 1 eV on V)", "starting_structure": "a calculated one from the Materials Project"}, "values": {"electron_mass_mₑ": "over 50", "electron_masses_by_direction_mₑ": {"at 5° from a": "over 50", "at 17° from the normal to the ab plane": "over 50", "at 31° from b": "over 50"}, "electron_density_of_states_mass_mₑ": 20, "effective_density_of_conduction_states_at_300_K_per_cm3": 2.2e+21, "conduction_bottom_at": "zone-boundary point k = (0.5, 0, −0.5)", "distance_to_the_next_conduction_band_of_its_spin_eV": 0.11, "distance_to_the_conduction_bottom_of_the_other_spin_eV": 0.97, "hole_mass_mₑ": "over 50", "hole_masses_by_direction_mₑ": {"at 2° from [1−10]": 29, "at 14° from the normal to the ab plane": "over 50", "at 14° from [110]": "over 50"}, "hole_density_of_states_mass_mₑ": 19, "effective_density_of_valence_states_at_300_K_per_cm3": 2.1e+21, "valence_top_at": "zone-boundary point k = (0.5, 0, −0.5)", "distance_to_the_next_valence_band_of_its_spin_eV": 0.01, "distance_to_the_valence_top_of_the_other_spin_eV": 2.53}, "ground_state": {"method": "r²SCAN+U", "program": "dft", "energy_above_hull_meV_per_atom": 11, "magnetic_order": "ferromagnetic", "kind_of_order_is_decided_in_this_method": false}, "notes_on_the_results": {"notes": ["Electrons, whose edge lies at the zone-boundary point k = (0.5, 0, −0.5): 87 mₑ at 5° from a, 160 at 17° from the normal to the ab plane and 2300 at 31° from b, with a harmonic mean of 170. Their density-of-states mass, that of one band with both spins which would hold as many carriers as all their valleys do, is 20.0 mₑ. At the edge's own wavevector, the next band of its spin lies 0.16 eV higher. Among the states within 0.1 eV of the edge, that vertical distance falls to about 0.11 eV. The other spin's edge lies about 0.97 eV higher.", "Holes, whose edge lies at the zone-boundary point k = (0.5, 0, −0.5): 29.2 mₑ at 2° from [1−10], 180 at 14° from the normal to the ab plane and 850 at 14° from [110], with a harmonic mean of 73. Their density-of-states mass, that of one band with both spins which would hold as many carriers as all their valleys do, is 19.3 mₑ. At the edge's own wavevector, the next band of its spin lies 0.09 eV lower. Among the states within 0.1 eV of the edge, that vertical distance falls to about 0.01 eV. The other spin's edge lies about 2.53 eV lower.", "The gap of these bands, 1.60 eV, is well under HSE06's, 2.84, but HSE06 can overstate the gaps of such compounds, so either may be the nearer.", "The remaining notes are on the crystal's structure and ground state.", "The magnetic order is undecided, since the lowest states are too close to rank with confidence."], "on_the_method": {"known_error": "We have no test on magnets or on bands as narrow as its electrons' and holes', whose masses depend strongly on the functional and the U, and whose real carriers often hop as small polarons."}}, "run_times": {"this_property": ["r²SCAN+U single point with band energies, 4 runs (20 atoms, 256 k-points, spin-polarised): from 32 s (bands at 162 k-points) to 94 s (bands at 320 k-points) on 16 vCPUs, summing to 4.7 min.", "BoltzTraP2, band interpolation and Boltzmann transport (20 atoms, 6 bands, 162 irreducible k-points): 4 s on 4 vCPUs (AMD EPYC).", "Together these used 75 vCPU-minutes."]}}